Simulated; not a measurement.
{"formula": "SrTiO3", "space_group": "Pm-3m", "property": "band gap", "method": {"name": "HSE06, without phonons or spin–orbit coupling, but for the values that name the coupling", "program": "dft", "known_error": "In our tests on 25 oxides of early transition metals to which it gave 2 to 4 eV, HSE06 missed the measured gap, mostly an edge of absorption, by 0.4 eV on average, and was usually too wide."}, "values": {"band_gap_eV": 3.34, "gap_type": "indirect", "valence_top_at": "R", "conduction_bottom_at": "Γ", "least_direct_gap_eV": 3.71, "least_direct_gap_at": "Γ", "band_gap_with_spin_orbit_eV": 3.32}, "measured": ["The measured band gap is 3.25 eV, at an unstated temperature, taken here to be of the form with space group Pm-3m (quoted by Ricca and Aschauer, arXiv:2202.01073, 2022).", "The measured least direct gap is 3.77 eV, at 300 K, by spectroscopic ellipsometry, on a single crystal (Rössle et al., arXiv:1309.1245, 2013).", "A measured gap includes the effects of vibrations and of spin–orbit coupling, which usually narrow it, and an optical one is lower again by the exciton's binding. Where the gap is indirect, a value that isn't said to be direct or indirect may be the lowest direct gap.", "Measured: band gap 3.2 eV (298 K).", "Measured: band gap 3.2 eV (bulk).", "Measured: band gap 3.25 eV (cubic perovskite).", "Measured: smallest direct gap 3.75 eV (cubic perovskite, Γ-Γ).", "Measured: smallest direct gap 3.74 eV (photoelectrolysis quantum efficiency).", "Measured: smallest direct gap 3.77 eV (cubic perovskite, single crystal, 300 K, spectroscopic ellipsometry)."], "structure": {"cell": {"a": 3.907}, "sites": [["Sr", "1a", 0, 0, 0], ["Ti", "1b", 0.5, 0.5, 0.5], ["O", "3c", 0, 0.5, 0.5]], "relaxed_in": "r²SCAN", "starting_structure": "a measured one from the Crystallography Open Database"}, "ground_state": {"method": "r²SCAN", "program": "dft", "energy_above_hull_meV_per_atom": 0, "band_gap_eV": 2.26, "magnetic_order": "none"}, "notes_on_the_results": {"notes": ["The gap with spin–orbit coupling is HSE06's, less the 0.02 eV that the coupling takes from the gap in r²SCAN on this structure."]}, "run_times": {"this_property": ["HSE06 single point (5 atoms, 128 k-points): 3 s on 16 vCPUs (AMD EPYC).", "r²SCAN+SOC single point with band energies (5 atoms, 128 k-points, with a search for the band edges): 23 s on 4 vCPUs (Intel Xeon).", "Together these used 2.3 vCPU-minutes.", "Of these, the runs added for a study of the band edges with spin–orbit coupling used 92 vCPU-seconds."]}}